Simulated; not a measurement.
{"series": "Loss of an alkene from X in InX, in the gas", "what_changes": "the ligand X", "about": "These values are gathered from the members' own records, and the series may have further members that aren't given here. A pair of members is compared in the methods that have both. The methods disagree on it if two put it in opposite orders, each by more than any stated margin, and it's otherwise too close to tell if one is within that margin. Signs are counted likewise. A percentage is null where the mean size is within the margin. Agreement between methods doesn't show that they're right.", "quantities": [{"quantity": "the reaction's enthalpy at 298 K, in kJ/mol", "methods_and_checks": ["Single points, in Gaussian bases, on PBE0-D3(BJ) structures, with shared vibrational and spin–orbit terms. CCSD(T) is in a triple-zeta basis, with MP2's correction to quadruple zeta. A member may never have been made. The check that follows covers only the members that are marked as within it. On 16 measured enthalpies of reductive elimination (of H2, CH4, SiH4 or a halogen, mostly from groups 13 and 14), ωB97M-V is off by a mean of 11 kJ/mol (3.7%), and passes the marks that were set beforehand."], "members": [{"member": "In(NEtMe) (X = NEtMe, ethylmethylamido)", "ωB97M-V": 82.7, "PBE0-D3(BJ)": 98.6, "r²SCAN-D4": 91.7, "ωB97M(2)": 86.4, "CCSD(T)": 81.1}, {"member": "In(NEt2) (X = NEt2, diethylamido)", "ωB97M-V": 81.3, "PBE0-D3(BJ)": 96.6, "r²SCAN-D4": 89.8, "ωB97M(2)": 84.6, "CCSD(T)": 79.3}, {"member": "In(OEt) (X = OEt, ethoxo)", "ωB97M-V": 50.9, "PBE0-D3(BJ)": 66.6, "r²SCAN-D4": 61.0, "ωB97M(2)": 53.0, "CCSD(T)": 47.3}, {"member": "In(OiPr) (X = OiPr, isopropoxo)", "ωB97M-V": 56.1, "PBE0-D3(BJ)": 67.8, "r²SCAN-D4": 63.8, "ωB97M(2)": 59.5, "CCSD(T)": 55.3}, {"member": "In(OtBu) (X = OtBu, tert-butoxo)", "ωB97M-V": 58.2, "PBE0-D3(BJ)": 65.5, "r²SCAN-D4": 63.5, "ωB97M(2)": 62.6, "CCSD(T)": 59.5}], "agreement": {"margin": 4.0, "all methods": {"on_each_member's_sign": {"agree": 5, "disagree": 0}, "on_each_pair's_order": {"agree": 6, "disagree": 0, "too_close_to_tell": 4}}, "PBE0-D3(BJ) against ωB97M-V": {"on_each_member's_sign": {"agree": 5, "disagree": 0}, "on_each_pair's_order": {"agree": 6, "disagree": 0, "too_close_to_tell": 4}, "mean_difference": 13.2, "mean_absolute_difference_as_percent_of_the_mean_size": 20.0, "mean_absolute_difference_in_changes_between_members_as_percent_of_their_mean_size": 23.9}, "r²SCAN-D4 against ωB97M-V": {"on_each_member's_sign": {"agree": 5, "disagree": 0}, "on_each_pair's_order": {"agree": 6, "disagree": 0, "too_close_to_tell": 4}, "mean_difference": 8.12, "mean_absolute_difference_as_percent_of_the_mean_size": 12.3, "mean_absolute_difference_in_changes_between_members_as_percent_of_their_mean_size": 12.3}, "ωB97M(2) against ωB97M-V": {"on_each_member's_sign": {"agree": 5, "disagree": 0}, "on_each_pair's_order": {"agree": 8, "disagree": 0, "too_close_to_tell": 2}, "mean_difference": 3.38, "mean_absolute_difference_as_percent_of_the_mean_size": 5.1, "mean_absolute_difference_in_changes_between_members_as_percent_of_their_mean_size": 5.6}, "CCSD(T) against ωB97M-V": {"on_each_member's_sign": {"agree": 5, "disagree": 0}, "on_each_pair's_order": {"agree": 8, "disagree": 0, "too_close_to_tell": 2}, "mean_difference": -1.34, "mean_absolute_difference_as_percent_of_the_mean_size": 2.8, "mean_absolute_difference_in_changes_between_members_as_percent_of_their_mean_size": 12.4}}}, {"quantity": "the saddle point's enthalpy over the separate reactants at 298 K, in kJ/mol", "methods_and_checks": ["Single points, in Gaussian bases, on PBE0-D3(BJ) structures, with shared vibrational and spin–orbit terms. CCSD(T) is in a triple-zeta basis, with MP2's correction to quadruple zeta. A member may never have been made. The check that follows covers only the members that are marked as within it. A check on 9 measured activation energies (of β-hydride elimination from alkyls of B, Al and Ga, and of the decay of SiH4, Si2H6 and GeH4) missed its marks, as only 5 gave a saddle in PBE0. With ωB97M-V added for such saddles, 9 of the same cases give one, and ωB97M-V is off by a mean of 10 kJ/mol (6.3%), and most on Si2H6, whose saddle lies under its products. Its changes between like molecules are 83% off, and too few are clear for a verdict."], "members": [{"member": "In(OEt) (X = OEt, ethoxo)", "ωB97M-V": 255.1, "PBE0-D3(BJ)": 249.9, "r²SCAN-D4": 246.3, "ωB97M(2)": 257.8, "CCSD(T)": 256.0}, {"member": "In(OiPr) (X = OiPr, isopropoxo)", "ωB97M-V": 257.2, "PBE0-D3(BJ)": 251.0, "r²SCAN-D4": 246.5, "ωB97M(2)": 260.4, "CCSD(T)": 258.5}, {"member": "In(OtBu) (X = OtBu, tert-butoxo)", "ωB97M-V": 257.5, "PBE0-D3(BJ)": 250.0, "r²SCAN-D4": 240.2, "ωB97M(2)": 258.4, "CCSD(T)": 260.3}], "agreement": {"margin": 4.0, "all methods": {"on_each_member's_sign": {"agree": 3, "disagree": 0}, "on_each_pair's_order": {"agree": 0, "disagree": 1, "too_close_to_tell": 2}}, "PBE0-D3(BJ) against ωB97M-V": {"on_each_member's_sign": {"agree": 3, "disagree": 0}, "on_each_pair's_order": {"agree": 0, "disagree": 0, "too_close_to_tell": 3}, "mean_difference": -6.3, "mean_absolute_difference_as_percent_of_the_mean_size": 2.5, "mean_absolute_difference_in_changes_between_members_as_percent_of_their_mean_size": null}, "r²SCAN-D4 against ωB97M-V": {"on_each_member's_sign": {"agree": 3, "disagree": 0}, "on_each_pair's_order": {"agree": 0, "disagree": 0, "too_close_to_tell": 3}, "mean_difference": -12.3, "mean_absolute_difference_as_percent_of_the_mean_size": 4.8, "mean_absolute_difference_in_changes_between_members_as_percent_of_their_mean_size": null}, "ωB97M(2) against ωB97M-V": {"on_each_member's_sign": {"agree": 3, "disagree": 0}, "on_each_pair's_order": {"agree": 0, "disagree": 0, "too_close_to_tell": 3}, "mean_difference": 2.27, "mean_absolute_difference_as_percent_of_the_mean_size": 0.9, "mean_absolute_difference_in_changes_between_members_as_percent_of_their_mean_size": null}, "CCSD(T) against ωB97M-V": {"on_each_member's_sign": {"agree": 3, "disagree": 0}, "on_each_pair's_order": {"agree": 0, "disagree": 0, "too_close_to_tell": 3}, "mean_difference": 1.67, "mean_absolute_difference_as_percent_of_the_mean_size": 0.6, "mean_absolute_difference_in_changes_between_members_as_percent_of_their_mean_size": null}}}]}